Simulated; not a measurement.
{"subject": "a clean grain boundary", "material": "Al (fcc)", "boundary": "Σ41 (910)[001] symmetric tilt boundary", "method": "Plane-wave PAW DFT in our DFT code, at 0 K, without vibrations or spin–orbit coupling. The cell is a periodic bicrystal of 128 atoms, with two equivalent boundaries about 14 Å apart. r²SCAN relaxed its atoms (to 0.01 eV/Å, from a shaken start in place of the program's test for saddles) and its third vector, with the other two held at r²SCAN's bulk lattice. The boundary's energy is the bicrystal's excess over the perfect crystal, on the same k-points in the plane. The work of separation is the energy to part one boundary into two faces in the same repeat, so it has no plastic work and no larger reconstruction. The faces are as the cut leaves them, and may keep part of the boundary. r²SCAN relaxed the faces on a coarser mesh, and their energy is on the bicrystal's. The values in PBEsol and RPBE are single points on r²SCAN's structures, scaled evenly to each method's own bulk volume. The bicrystal's mesh has 64 k-points, a Gaussian smearing of 0.15 eV is extrapolated to none, and the smooth cutoff's middle is 450 eV in r²SCAN, 450 eV in PBEsol and 450 eV in RPBE. The search for lower electronic states was on for these energies.", "search": "Potentials only proposed the structures. 2,153 trials, many with annealing, varied the grains' slide and the boundary's number of atoms, in one coincidence cell alone. Most ran on the learned potential NEP89, and the learned potential PET-MAD ranked the best. The first two searches, which were independent, ended on the same energy. r²SCAN relaxed 3 candidates, and this is the lowest that ended soundly, or the simplest within 0.003 J/m² plus 0.7% of it. The cut is the weakest that the potential found among 102 flat and wavy ones, with the two weakest compared in r²SCAN.", "lab_check": "This sort missed its lab check, of clean boundaries in metals. The median of three of our higher-energy boundaries stood for a polycrystal. The energies were measured hot, and ours are at 0 K. Works of separation are unchecked.", "our_tests": "These are of samples from all our crystals. Of 62 boundaries searched again, about three times as long and from other seeds, 4 fell by 3 to 5% in energy and no other by over 1%. In 30, grains 1.7 times as thick changed the energy by 1.3% on average (at most 6.5%), and the excess volume by 0.03 Å (10% of its mean). Relaxing 13 again, with no symmetry and the program's own tolerances and test for saddles, left 12 within 0.5%, while one grain of the other transformed. On six, VASP's r²SCAN was within 3% of our DFT code's in the work of separation, and in the energy within 4%, or 0.003 J/m² for a twin of 0.02.", "doubts": ["Some of these results are doubtful; see the notes after them."], "geometry": {"relation": "The upper grain is the lower one turned by 180° about the boundary's normal.", "disorientation_deg": 12.7, "lower_grain's_directions": {"x": "[001]", "y": "[1-90]"}, "r²SCAN_lattice_constants_A": [3.995, 3.995, 3.995], "in_series": ["symmetric tilt about [001], at 12.7° (the tilt angle, which is 0° on (100))"]}, "boundary_energy_J_m2": {"r²SCAN": 0.576, "PBEsol": 0.492, "RPBE": 0.44}, "work_of_separation_J_m2": {"r²SCAN": 1.68, "PBEsol": 1.81, "RPBE": 1.38}, "agreement": "The methods agree on the sign of the boundary's energy, and span 24% of r²SCAN's value. The methods agree on the sign of the work of separation, and span 26% of r²SCAN's value.", "r²SCAN_plain_faces": {"about": "r²SCAN relaxed the perfect crystal's slab, 14 Å thick or more and in its smallest repeat, at the flat cut on this plane that the potential found weakest. Where the grains' planes differ, it's the mean of their two slabs. The work to those faces is the work of that cleaving less the boundary's energy.", "work_of_cleaving_the_perfect_crystal_J_m2": 2.22, "work_of_separation_to_those_faces_J_m2": 1.64}, "r²SCAN_form": {"about": "A bond joins atoms within 3.41 Å. An atom is disturbed if its nearest shells, of twelve or more atoms, lie, as a root mean square, over a tenth of the shortest bond from their places in either grain. A hole's radius is the distance from its middle to the nearest nucleus. Counts are for one boundary.", "excess_volume_A3_per_A2": 0.29, "repeat_in_coincidence_cells": 1, "repeat's_area_A2": 72.2, "the_boundary's_plane_is": "no mirror or glide plane", "disturbed_atoms_per_nm2": 18.0, "net_bonds_missing_per_nm2": 9.7, "bonds_cut_in_separation_per_nm2": 42.9, "shortest_distances_A": {"bicrystal": {"Al–Al": 2.61}, "bulk": {"Al–Al": 2.82}}, "roomiest_hole's_radius_A": {"bicrystal": 2.33, "bulk": 2.0}}, "r²SCAN_sites": {"about": "The 12 most disturbed of the boundary's unlike sites, and then the bulk's.", "columns": ["element", "height_over_the_boundary_A", "in_each_repeat", "bonds", "shortest_bond_A", "mean_bond_A", "voronoi_volume_A3"], "rows": [["Al", -1.13, 1, 10, 2.61, 2.85, 18.1], ["Al", 1.49, 1, 10, 2.62, 2.77, 16.5], ["Al", 0.55, 1, 10, 2.88, 3.0, 20.9], ["Al", 0.14, 1, 10, 2.62, 2.68, 14.7], ["Al", -2.52, 1, 10, 2.61, 2.85, 17.9], ["Al", -1.59, 1, 11, 2.65, 2.78, 16.1], ["Al", 1.89, 1, 11, 2.67, 2.77, 16.0], ["Al", 0.11, 1, 12, 2.89, 2.98, 18.8], ["Al", -3.02, 1, 11, 2.67, 2.82, 16.6], ["Al", -2.05, 1, 11, 2.76, 2.89, 17.8], ["Al", 2.77, 1, 12, 2.63, 2.89, 16.8], ["Al", 0.14, 1, 12, 2.85, 2.89, 17.1], ["Al", "bulk", null, 12, 2.82, 2.82, 15.9]]}, "r²SCAN_other_forms": [{"repeat_in_coincidence_cells": 1, "boundary_energy_J_m2": 0.584, "excess_volume_A3_per_A2": 0.27}, {"repeat_in_coincidence_cells": 1, "boundary_energy_J_m2": 0.622, "excess_volume_A3_per_A2": 0.31}], "r²SCAN_structure": {"about": "The relaxed bicrystal, in Cartesian Å. One boundary lies at z = 14.40, and the other at about 0.", "cell": [[3.995, 0.0, 0.0], [0.0, 18.087, 0.0], [0.0, 0.0, 28.809]], "atoms": ["Al 3.00 13.30 0.11", "Al 3.00 7.16 0.14", "Al 1.00 5.26 0.14", "Al 1.00 1.34 0.14", "Al 3.00 17.43 0.14", "Al 1.00 15.39 0.14", "Al 3.00 3.31 0.14", "Al 1.00 11.27 0.55", "Al 3.00 9.41 1.49", "Al 1.00 7.40 1.89", "Al 3.00 5.34 2.09", "Al 1.00 3.38 2.13", "Al 3.00 1.41 2.16", "Al 1.00 17.51 2.18", "Al 3.00 15.52 2.23", "Al 1.00 13.57 2.35", "Al 3.00 11.71 2.77", "Al 1.00 9.70 3.30", "Al 3.00 7.61 3.73", "Al 1.00 5.57 3.97", "Al 3.00 3.55 4.12", "Al 1.00 1.58 4.19", "Al 3.00 17.70 4.25", "Al 1.00 15.75 4.33", "Al 3.00 13.83 4.52", "Al 1.00 11.90 4.84", "Al 3.00 9.88 5.23", "Al 1.00 7.83 5.60", "Al 3.00 5.78 5.89", "Al 1.00 3.78 6.09", "Al 3.00 1.81 6.22", "Al 1.00 17.95 6.31", "Al 3.00 16.00 6.42", "Al 1.00 14.06 6.59", "Al 3.00 12.08 6.84", "Al 1.00 10.06 7.16", "Al 3.00 8.01 7.53", "Al 1.00 5.99 7.84", "Al 3.00 4.02 8.10", "Al 1.00 2.07 8.27", "Al 3.00 0.13 8.37", "Al 1.00 16.26 8.46", "Al 3.00 14.29 8.60", "Al 1.00 12.28 8.80", "Al 3.00 10.25 9.09", "Al 1.00 8.20 9.45", "Al 3.00 6.18 9.86", "Al 1.00 4.24 10.15", "Al 3.00 2.33 10.35", "Al 1.00 0.37 10.44", "Al 3.00 16.49 10.49", "Al 1.00 14.52 10.57", "Al 3.00 12.49 10.72", "Al 1.00 10.46 10.98", "Al 3.00 8.39 11.39", "Al 1.00 6.37 11.89", "Al 3.00 4.53 12.36", "Al 1.00 2.56 12.45", "Al 3.00 0.57 12.50", "Al 1.00 16.67 12.52", "Al 3.00 14.70 12.55", "Al 1.00 12.74 12.60", "Al 3.00 10.64 12.82", "Al 1.00 8.58 13.28", "Al 1.00 4.78 14.51", "Al 1.00 10.93 14.54", "Al 3.00 12.83 14.54", "Al 1.00 0.66 14.54", "Al 3.00 2.69 14.54", "Al 3.00 16.74 14.54", "Al 1.00 14.78 14.54", "Al 3.00 6.82 14.96", "Al 1.00 8.68 15.89", "Al 3.00 10.69 16.29", "Al 1.00 12.75 16.49", "Al 3.00 14.71 16.54", "Al 1.00 16.68 16.57", "Al 3.00 0.58 16.59", "Al 1.00 2.57 16.63", "Al 3.00 4.52 16.75", "Al 1.00 6.38 17.17", "Al 3.00 8.39 17.71", "Al 1.00 10.48 18.14", "Al 3.00 12.51 18.38", "Al 1.00 14.54 18.52", "Al 3.00 16.51 18.59", "Al 1.00 0.39 18.65", "Al 3.00 2.34 18.74", "Al 1.00 4.25 18.92", "Al 3.00 6.19 19.25", "Al 1.00 8.21 19.63", "Al 3.00 10.26 20.01", "Al 1.00 12.30 20.30", "Al 3.00 14.31 20.49", "Al 1.00 16.28 20.62", "Al 3.00 0.14 20.71", "Al 1.00 2.08 20.82", "Al 3.00 4.03 20.99", "Al 1.00 6.00 21.25", "Al 3.00 8.02 21.57", "Al 1.00 10.08 21.93", "Al 3.00 12.10 22.25", "Al 1.00 14.07 22.50", "Al 3.00 16.02 22.67", "Al 1.00 17.96 22.78", "Al 3.00 1.83 22.87", "Al 1.00 3.80 23.00", "Al 3.00 5.80 23.21", "Al 1.00 7.84 23.50", "Al 3.00 9.89 23.86", "Al 1.00 11.91 24.26", "Al 3.00 13.85 24.55", "Al 1.00 15.76 24.76", "Al 3.00 17.71 24.84", "Al 1.00 1.59 24.90", "Al 3.00 3.57 24.97", "Al 1.00 5.59 25.13", "Al 3.00 7.63 25.38", "Al 1.00 9.70 25.79", "Al 3.00 11.72 26.29", "Al 1.00 13.56 26.76", "Al 3.00 15.53 26.85", "Al 1.00 17.52 26.90", "Al 3.00 1.41 26.93", "Al 1.00 3.39 26.95", "Al 3.00 5.35 27.00", "Al 1.00 7.44 27.22", "Al 3.00 9.50 27.68"]}, "notes_on_the_results": {"doubts": ["With all its atoms free, the cleaved cell's thin grains or its second boundary changed, and r²SCAN's work of separation was 1.67 J/m². So the half of it around that boundary was held, which can leave the work a few per cent high.", "On the final mesh the cleaved cell has a force of 0.3 eV/Å left, counting its held atoms.", "The grains are distorted even in their middles (an atom's neighbours lie up to 0.13 Å from their places), so the two boundaries interact. ", "Its other forms may differ from it only in their grains' thickness."]}, "run_times": ["search for the boundary's low forms, on the learned potential NEP89 (in LAMMPS) and the learned potential PET-MAD, 2 runs: 454 to 463 s each on 16 vCPUs (Intel Xeon).", "r²SCAN relaxation of the bulk, in our DFT code (1 atoms): 8 s on 16 vCPUs (AMD EPYC).", "r²SCAN relaxation of one form of the boundary, with single points of it and of the perfect crystal, in our DFT code, 2 runs (130 to 132 atoms): 99 to 215 s each on 32 vCPUs (AMD EPYC, Intel Xeon).", "r²SCAN relaxation of one form of the boundary, with single points of it and of the perfect crystal, in our DFT code (128 atoms): 211 s on 16 vCPUs (AMD EPYC).", "r²SCAN single points of the bicrystal and the perfect crystal, in our DFT code, 3 runs (128 to 132 atoms): 129 to 607 s each on 32 vCPUs (AMD EPYC, AMD EPYC 9755, Intel Xeon).", "search for the weakest cut, on the learned potential PET-MAD, 2 runs (128 atoms): 61 to 146 s each on 16 vCPUs (AMD EPYC, Intel Xeon).", "r²SCAN relaxation and single point of the cleaved cell, in our DFT code, 4 runs (128 atoms): 140 to 149 s each on 32 vCPUs (AMD EPYC).", "PBEsol relaxation of the bulk, in our DFT code (1 atoms): 8 s on 16 vCPUs (AMD EPYC).", "PBEsol single points of the bicrystal and the perfect crystal, in our DFT code (128 atoms): 491 s on 16 vCPUs (Intel Xeon).", "PBEsol single point of the cleaved cell, in our DFT code (128 atoms): 184 s on 32 vCPUs (AMD EPYC 9755).", "RPBE relaxation of the bulk, in our DFT code (1 atoms): 9 s on 16 vCPUs (AMD EPYC).", "RPBE single points of the bicrystal and the perfect crystal, in our DFT code (128 atoms): 480 s on 16 vCPUs (Intel Xeon Platinum 8375C).", "RPBE single point of the cleaved cell, in our DFT code (128 atoms): 182 s on 32 vCPUs (AMD EPYC 9755).", "search for the perfect crystal's weakest flat cut, on the learned potential PET-MAD (64 atoms): 25 s on 8 vCPUs (Intel Xeon).", "r²SCAN relaxation and single point of the cleaved cell, in our DFT code (64 atoms): 77 s on 16 vCPUs (AMD EPYC)."]}